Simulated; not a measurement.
{"formula": "Li2(BF4)F", "space_group": "I4_1/amd", "property": "lattice thermal conductivity", "of": {"temperature_K": 300}, "method": {"name": "the phonons' Boltzmann equation with three-phonon, four-phonon and isotope scattering, and wave-like tunnelling between branches, on forces from r²SCAN", "program": "The DFT code, phono3py 4.13 and FourPhonon 1.3, with our own scripts for the force constants", "known_error": "In our tests near 300 K, some in PBEsol, crystals that were too anharmonic for this method or had imaginary modes came out at 0.3 to 4 times the measured value."}, "notes": ["The crystal is taken as perfectly ordered, and any mixing of its elements on one kind of site, as in a solid solution, would usually lower the conductivity, and greatly if their masses differ widely.", "An element's sites are numbered in the order in which the structure lists them.", "Wavevectors q are in the reciprocal axes of the conventional cell.", "The remaining notes are on the crystal's structure and ground state.", "The gap of a halide in r²SCAN is typically 25 to 35% too narrow, by our tests."], "caution": "Some of these results are doubtful; see the notes after them.", "structure": {"origin_choice": 2, "cell": {"a": 5.171, "c": 11.841}, "sites": [["Li", "8c", 0, 0, 0], ["B", "4b", 0, 0.25, 0.375], ["F", "4a", 0, 0.75, 0.125], ["F", "16h", 0, 0.0275, 0.3079]], "relaxed_in": "r²SCAN", "starting_structure": "a calculated one from the Materials Project"}, "values": {"conductivity_W_per_m_K": null}, "ground_state": {"method": "r²SCAN", "program": "dft", "energy_above_hull_meV_per_atom": 29, "magnetic_order": "none"}, "notes_on_the_results": {"notes": ["The conductivity isn't settled, since at 300 K the calculated widths of its phonons are on average 21.9% of their frequencies, counting none as over 100%, and we trust this perturbation theory only up to 8%. Without four-phonon scattering, whose calculated rates are unsure once they are so high, the mean width would be 9.5%. The fitted force constants give no imaginary phonon.", "The solution itself came to 1.00 W/(m K), as a mean over directions. That and the figures below may be far off, and count as no values. In our tests, crystals that were too anharmonic mostly came out at 0.4 to 0.9 times their measured conductivities, but CuI at 4 times. The force constants were fitted to the forces in 68 randomly displaced supercells, with Born charges found by perturbation theory with r²SCAN.", "By direction, the solution came to 1.07 W/(m K) in the plane of a and b, and 0.88 along c.", "The heat capacity is 3.03 MJ/(m³ K). In displacements as large as classical thermal motion's, the cubic forces are 16% of the harmonic ones. The strongest bonds set that figure, which says little of a loosely held atom. Over all the modes, most of which carry little heat, the phonons' widths are on average 21.9% of their frequencies, and would be 9.5% without four-phonon scattering. Four-phonon collisions make 43% of the scattering of those that carry the heat.", "Half of the heat is carried by phonons below 100 cm⁻¹, and nine tenths below 395, in a spectrum that reaches 1182 and whose widest gap runs from 799 to 1031. Half is carried by free paths of over 0.72 nm, in modes that hold 3.3% of the heat capacity. Half is carried by phonons that are faster than 2.4 km/s, and half by those that live longer than 0.32 ps. These medians follow whichever modes still carry the heat, so more scattering can raise them.", "By frequency, in steps of 50 cm⁻¹ from zero, the shares of the heat are 24, 26, 22, 4, 4, 4, 4, 3, 3 and 2%, with 5% above 500. By branch, counted from the lowest at each wavevector, the first 6 carry 8, 18, 6, 5, 8 and 6%, and the other 42 together 49%.", "These are the 8 modes with the largest shares of the heat on this mesh of 486 wavevectors, each with its number of equivalent wavevectors, its frequency, speed and lifetime, and their joint share: branch 2 at q = (1/9, 0, 0), ×4, 26 cm⁻¹, 3.6 km/s, 6.7 ps, 8.4%; branch 2 at q = (1/9, 1/9, 0), ×4, 36 cm⁻¹, 3.5 km/s, 6.3 ps, 6.8%; branch 1 at q = (1/9, 0, 0), ×4, 22 cm⁻¹, 3.0 km/s, 4.2 ps, 3.7%; branch 5 at q = (0, 0, 1/3), ×2, 57 cm⁻¹, 5.8 km/s, 0.92 ps, 2.1%; branch 7 at q = (2/9, 1/9, 1/3), ×16, 107 cm⁻¹, 3.3 km/s, 0.36 ps, 1.2%; branch 7 at q = (1/9, 1/9, 1/3), ×8, 87 cm⁻¹, 4.7 km/s, 0.27 ps, 1.1%; branch 3 at q = (2/9, 1/9, 0), ×8, 57 cm⁻¹, 3.2 km/s, 0.67 ps, 1.0%; branch 1 at q = (1/9, 1/9, 0), ×4, 36 cm⁻¹, 3.3 km/s, 1.0 ps, 1.0%. The modes nearest Γ also stand for the longer waves that the mesh misses, so their shares, and those of the lowest frequencies, depend on the mesh. The four-phonon rates are sampled at random, so the lifetime and share of a mode that is scattered mostly that way can be far off.", "It would be 85% higher without four-phonon scattering, the same with one isotope of each element, and 1% higher by relaxation times. The rise without four-phonon scattering is more than those collisions' share suggests, partly since it rests on modes with little other scattering, which are sampled coarsely. Tunnelling between modes gives 65% of it, or 0.65 W/(m K), which is left out of the shares of the heat above. Our own correction for the longest sound waves, which phono3py's mesh samples poorly, gives 3% of the conductivity. In grains of 100 nm, whose walls scatter every phonon, it is 0.99 W/(m K), or 99% as much. That includes 0.65 W/(m K) of tunnelling, which was calculated again with the walls' scattering added to the modes' widths. Of the heat in those grains, tunnelling aside, half is carried below 103 cm⁻¹ and nine tenths below 401, and the lowest three branches carry 29%. With tunnelling, the conductivity within such a grain is 1.04 W/(m K) along a, 1.04 along b and 0.87 along c. Tunnelling isn't calculated again for the mean values without four-phonon scattering and with one isotope of each element, but is held at 0.65 W/(m K).", "By the fitted force constants, the lowest optical mode at Γ is 36 cm⁻¹, with 97% of its kinetic energy on F (96% on F2); and the lowest mode of the waves that double the cell, at the zone-boundary point q = (0, 0, 1), is 37 cm⁻¹, with 98% of its kinetic energy on F (96% on F2). Under 40 cm⁻¹ the fit can be off by tens of cm⁻¹, and can hide a weak instability. A mode can be low because its atoms are heavy, so these shares needn't show which atom is held most loosely.", "At 300 K its phonons are strongly damped. Heat then also shifts their frequencies, which is left out, and can change the value by a third or more. The widths and the four-phonon share may be too high, and the conductivity too low, since the crystal has stiff bonds, with phonons up to 1182 cm⁻¹, and where such bonds swing, as in a molecular ion, this method can overstate four-phonon scattering.", "A separate calculation of its harmonic spectrum, by frozen waves, found no imaginary mode at its own wavevectors."]}, "run_times": {"this_property": ["Drawing of randomly displaced supercells: 2 s on 4 vCPUs (AMD EPYC).", "r²SCAN single point, 42 runs: from 5 s (48 atoms, 18 k-points) to 11 s (80 atoms, 12 k-points) on 16 vCPUs (AMD EPYC), summing to 5.2 min.", "r²SCAN single point, 30 runs: from 9 s (64 atoms, 4 k-points) to 16 s (48 atoms, 12 k-points) on 4 vCPUs (AMD EPYC), summing to 6.4 min.", "r²SCAN DFPT permittivity and Born charges with their ground state (16 atoms, 75 k-points, further k-points of its own for the field's response): 8 s on 16 vCPUs (AMD EPYC).", "phono3py and FourPhonon, phonon Boltzmann transport with three-phonon scattering and randomly sampled four-phonon processes, after a fit of force constants to given forces (16 atoms, 486 three-phonon q-points): 3.1 min on 16 vCPUs (AMD EPYC).", "Together these used 2.7 vCPU-hours."]}}